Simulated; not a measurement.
{"formula": "K2TcF6", "space_group": "P-3m1", "property": "refractive index and optical absorption", "method": {"name": "r²SCAN by independent particles, moved to HSE06's gap, without excitons, local fields, phonons or spin–orbit coupling", "program": "dft", "known_error": "We have no test on magnets, and in our tests on 54 other crystals with direct gaps over 1.2 eV, it missed the refractive index measured below the gap by 3% on average."}, "notes": ["In a magnet one shift for all transitions is crude, and those within an ion's own shell, which colour many such crystals, are missing.", "The onsets share the error of HSE06's gap. In our one test on a magnet of a 4d or 5d metal HSE06's gap was about 2 eV wider than the measured one, and in 44 magnetic insulators of 3d metals it missed by 0.7 eV on average.", "The remaining notes are on the crystal's structure and ground state.", "r²SCAN can choose the wrong magnetic order, or give one to a crystal that really has none."], "caution": "Some of these results are doubtful; see the notes after them.", "values": {"refractive_index_at_long_wavelengths": 1.54, "electronic_permittivity": 2.37, "refractive_index_at_589_nm": 1.55, "refractive_index_at_589_nm_by_polarisation": {"across c": 1.56, "along c": 1.54}, "birefringence_at_long_wavelengths": 0.027, "birefringence_at_589_nm": 0.028, "abbe_number": 60, "onset_of_direct_absorption_at_1_per_μm_eV": 4.51, "onset_above_band_gap_eV": 0.09, "onset_of_direct_absorption_at_10_per_μm_eV": 7.41, "direct_absorption_at_589_nm_per_μm": 0, "efficiency_of_an_ideal_solar_cell_0.5_μm_thick_by_direct_absorption_percent": 0.0}, "structure": {"cell": {"a": 5.792, "c": 4.582}, "sites": [["K", "2d", "1/3", "2/3", 0.2934], ["Tc", "1a", 0, 0, 0], ["F", "6i", 0.1625, 0.8375, 0.7696]], "relaxed_in": "r²SCAN", "starting_structure": "a measured one from the Crystallography Open Database"}, "ground_state": {"method": "r²SCAN", "program": "dft", "energy_above_hull_meV_per_atom": 0, "magnetic_order": "antiferromagnetic"}, "notes_on_the_results": {"notes": ["Every transition is moved up by 1.62 eV, which makes the least direct gap 4.48 eV, as in HSE06. The band gap in HSE06 is 4.42 eV, and without phonons nothing is absorbed between the two.", "The transition across r²SCAN's least direct gap is forbidden or nearly so: its Kane energy 2|p|²/m is under 0.01 eV. No transition at that point up to 3.0 eV higher has a mean Kane energy of 1 eV.", "The polarisations' onsets lie close together: their spread, from where one reaches 1 per μm to where all do, is 0.02 eV.", "Up to 11 eV, the mean ε₂, smoothed, has peaks of 2.8 at 7.8 eV, 2.4 at 9.7 eV and 4.4 at 10.4 eV.", "The order of its spins splits polarisations that the given structure makes alike, so the spread of the onsets is unsure, and the birefringence may owe something to that order.", "The remaining notes are on the crystal's structure and ground state.", "Without a U, the gap in r²SCAN of a compound with moments on an open d shell can be several times too narrow."]}, "run_times": {"this_property": ["HSE06 single point with band energies (18 atoms, 30 k-points, bands at 6 k-points, spin-polarised): 41 s on 16 vCPUs (AMD EPYC).", "r²SCAN single point with independent-particle optics, 2 runs (18 atoms, 192 k-points, spin-polarised): 22 s (1 k-point for the optics, 40 empty bands) and 19 min (67 empty bands) on 16 vCPUs (AMD EPYC).", "Together these used 5.4 vCPU-hours."]}}